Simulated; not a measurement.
{"formula": "Y3CuSiS7", "space_group": "P6_3", "property": "surface energy and band edges", "of": {"face": "(1 1 -2 1)", "terminations": ["S, with S at 0.55 Å, Y at 1.09 Å, S at 1.24 Å, Si (out of Y2SiS) at 1.38 Å, S at 1.87 Å, S at 2.15 Å, Y2S (out of Y2S2) at 2.59 Å and Cu at 2.74 Å beneath it as cut", "S (out of Y2S2), with Y2S (out of Y2SiS) at 1.09 Å, Cu at 1.62 Å, S at 1.82 Å, S at 2.12 Å and S at 2.66 Å beneath it as cut"]}, "method": {"name": "r²SCAN on a slab", "program": "dft"}, "notes": ["The cut isn't flat, but goes round some atoms.", "The cut breaks 17.8 Y–S (2.76 to 3.14 Å), 0.8 Cu–Cu (2.85 Å) and 0.8 Y–Cu (3.11 Å) bonds per nm², for the two new faces together.", "The Cu–Cu and Y–Cu pairs were taken for bonds by their distances alone. Here those atoms are at most weakly bonded to each other, so those pairs are better read as contacts.", "The slab's two sides differ, so its energy and stress are their means, and any pair of numbers is in the order of the terminations.", "The slab is bare and stoichiometric. A learned potential (PET-OMat) chose its cut.", "The remaining notes are on the crystal's structure and ground state.", "r²SCAN puts Cu's and Ag's filled d levels too high, so such a compound's gap is typically 0.6 to 1.1 eV too narrow, and can close."], "caution": "Some of these results are doubtful; see the notes after them.", "structure": {"cell": {"a": 9.887, "c": 5.704}, "sites": [["Y", "6c", 0.1291, 0.3574, 0], ["Cu", "2a", 0, 0, 0.4558], ["Si", "2b", "1/3", "2/3", 0.5892], ["S", "2b", "1/3", "2/3", 0.2209], ["S", "6c", 0.0941, 0.2565, 0.4713], ["S", "6c", 0.1072, 0.5835, 0.7375]], "relaxed_in": "r²SCAN", "starting_structure": "a calculated one from the Materials Project", "slab": {"atoms": 120, "thickness_A": 18.7, "surface_cell": {"a": 11.41, "b": 11.41, "gamma": 97.2}}}, "values": {"mean_surface_energy_J_per_m2": null, "ionisation_energy_eV": null, "electron_affinity_eV": null}, "ground_state": {"method": "r²SCAN", "program": "dft", "energy_above_hull_meV_per_atom": 0, "magnetic_order": "none"}, "notes_on_the_results": {"notes": ["As cut, the slab has an electric field inside, from a polar cut or from charge that passes between its sides, and it wasn't relaxed. Another termination of this face needn't have one. Such a field tilts a slab's levels, and makes its energy depend on its thickness. So its figures are unreliable, and none is given as a value."], "on_the_method": {"known_error": "None applies, since it gives no value."}}, "run_times": {"this_property": ["The learned potential PET-OMat, first guess at the structure, which DFT may not use (24 atoms): 12 s on 4 vCPUs (Intel Xeon).", "The learned potential PET-OMat, screening and relaxations of candidate slabs, 5 runs (at most 128 atoms): from 64 s (1 face) to 5.1 min (13 faces) on 16 vCPUs (Intel Xeon), summing to 11 min.", "r²SCAN relaxation in a fixed cell, 6 runs (cell with vacuum): from 26 s (48 atoms, 6 k-points, 5 steps) to 1.9 min (120 atoms, 3 k-points, 6 steps) on 16 vCPUs (AMD EPYC), summing to 6.4 min.", "r²SCAN single point, 23 runs: from 20 s (72 atoms, 3 k-points, cell with vacuum) to 8.6 min (120 atoms, 30 k-points, cell with vacuum) on 16 vCPUs (AMD EPYC), summing to 48 min.", "r²SCAN single point, 5 runs (24 atoms): from 23 s to 45 s (both of those: 36 k-points) on 4 vCPUs (AMD EPYC), summing to 2.8 min.", "r²SCAN single point with band energies, 3 runs (bands at 18 k-points, cell with vacuum): from 1.9 min (72 atoms, 12 k-points) to 6.3 min (120 atoms, 8 k-points) on 16 vCPUs (AMD EPYC), summing to 12 min.", "r²SCAN single point with band energies (24 atoms, 36 k-points, bands at 1 k-point): 26 s on 4 vCPUs (AMD EPYC).", "HSE06 single point with band energies (24 atoms, 36 k-points, bands at 2 k-points): 61 s on 16 vCPUs (AMD EPYC).", "HSE06 single point, 3 runs (cell with vacuum): from 22 min (48 atoms, 6 k-points) to 37 min (72 atoms, 3 k-points) on 16 vCPUs (AMD EPYC), summing to 88 min.", "Together these used 45 vCPU-hours.", "These runs were for 9 cuts of its faces together."]}}